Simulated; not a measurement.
{"property": "adsorption energy", "adsorbate": "TiBr4", "adsorbate_name": "titanium tetrabromide", "adsorbate_formula": "Br4Ti", "surface": "bare Cu(111)", "series": ["Adsorption of compounds of Ti on bare Cu(111), changing the ligands", "Adsorption of the compounds MBr4 on bare Cu(111), changing the central atom M", "Adsorption of TiBr4 on the close-packed faces of bare metals, changing the metal", "Adsorption of TiBr4 on the metals, nitrides and oxides that meet in selective deposition, changing the surface"], "definition": "The energy of the slab with one adsorbate, less those of the relaxed clean slab and the free adsorbate, so that a negative one means binding. It has no zero-point, thermal or spin–orbit term.", "method": "Plane-wave PAW DFT, with a dipole correction and Gaussian smearing of 0.2 eV, extrapolated to none. r²SCAN+rVV10 relaxed the slabs at a cutoff of 570 eV with a shifted 2×2 mesh, and their energies are single points with a shifted 4×4 mesh. rev-vdW-DF2 and vdW-DF2 each relaxed the lowest structure and its references again, with no search of its own (so a looser form may be lower in it) and with the slab scaled to its own lattice, at 510 eV (570 for vdW-DF2). The free adsorbate is in a box, at Γ with 0.01 eV of smearing. The DFT code's cutoffs are the middle of a smooth edge, and its single points have its search for lower electronic states. The slab's runs have no spin, and that with the adsorbate was tested for a magnetic state.", "slab": "The slab was cut from the bulk crystal, with 4 atomic layers. The lowest 2 are held at the bulk's places. Its cell has 64 Cu, and one adsorbate on one side, which is 1.14 per nm².", "search": "The learned potential PET-MAD with D3 and another learned potential proposed poses from 208 starts and 48 further moves. DFT took a few steps in 10 trials, and went on to relax 1. The search was for the whole molecule, and didn't look for its reactions, whose products may lie much lower. Starts were put in contact, so a barrier may lie between the gas and a structure here.", "known_errors": "Against 16 measured energies of NH₃ and small organic molecules on Cu, Ag, Au and Pt, r²SCAN+rVV10 failed our check. It missed them by 0.22 eV on average (31% of their mean), always binding too strongly, and changes between like cases by 0.22 eV (42%). The other methods' errors in the energies were 11% in rev-vdW-DF2, 34% in vdW-DF2 and 55% in RPBE (4 cases). None of those adsorbates had Br or Ti. Against the RPA on its own structures, on Cu, Ru, Mo and TiN, r²SCAN+rVV10 bound molecules more strongly by 0.42 eV on average (44%, in 38 cases), and atoms and radicals by 0.45 eV (12%, in 17). rev-vdW-DF2 did so by 21% and 13%. In 70 random cases, two searches that were at least as thorough as this one differed by over 0.05 eV in five (by up to 1.2 eV, or about 50%), and in a sixth only one of them found a minimum with the molecule whole. So a lower structure is missed in a few per cent or more. In 25 cases, 1.3 to 2 times the area moved the energy by 0.02 eV on average (1%), and 0.19 at most. On ten metallic faces two more held layers moved CO's and O's energies by 0.06 eV on average (2%), and by 0.13 at most.", "adsorption_energy_eV": {"r²SCAN+rVV10": -1.97, "rev-vdW-DF2": -1.4, "vdW-DF2": -0.27}, "agreement": "The 3 functionals agree on the sign. They span 1.70 eV, or 86% of r²SCAN+rVV10's value.", "log10_of_the_desorption_rate_per_s": {"about": "Only an estimate, which takes the binding energy for the barrier. Its prefactor of 1e16 per second is assumed, and could be off by two or three powers of ten. Each 0.1 eV of error in the energy is about another, and r²SCAN+rVV10 mostly binds too strongly, so the true rate is probably higher, and may lie outside the range. A reaction may come first.", "150 °C": {"r²SCAN+rVV10": -7, "range_over_the_functionals": [-7, 13]}, "300 °C": {"r²SCAN+rVV10": -1, "range_over_the_functionals": [-1, 14]}}, "in_r²SCAN+rVV10": {"geometry": {"about": "A bond here is a distance within 0.4 Å of the sum of two covalent radii, or 0.3 Å with H.", "binding": "Its Ti is bonded to 3 Cu of the surface; 2 of its Br are each bonded to 1 Cu of the surface; 2 of its Br are each bonded to 2 Cu of the surface.", "bonds_to_the_surface": {"adsorbate Ti (which had bonds to 4 Br) to surface Cu": {"ang": [2.32, 3.19, 3.19], "bond_index_ICOBI": [0.55, 0.1, 0.1]}, "adsorbate Br (which had bonds to 1 Ti) to surface Cu": {"ang": [2.53, 2.53, 2.67, 2.67, 2.68, 2.68], "bond_index_ICOBI": [0.15, 0.15, 0.1, 0.1, 0.1, 0.1]}}, "height_of_its_lowest_Ti_over_the_outermost_Cu_ang": 2.09, "its_most_changed_bonds_free_and_adsorbed_ang": {"Br–Ti": [[2.321, 2.563], [2.32, 2.56], [2.32, 2.505], [2.321, 2.505]]}, "largest_move_in_the_slab_but_for_H_ang": {"Cu": 0.22}, "shortest_distance_to_its_periodic_images_ang": 5.19}, "parts_of_the_energy_eV": {"straining_the_slab": 0.23, "straining_the_adsorbate": 2.82, "between_its_periodic_images_without_the_slab": -0.01, "joining_the_two_in_those_shapes": -5.01}, "rVV10's_term_within_the_whole_eV": -0.83, "bader_charges_e": {"net_on_the_adsorbate's_atoms": -0.5, "at_its_closest_bonds_before_and_after": {"adsorbate Br (which had bonds to 1 Ti)": [-0.47, -0.54], "adsorbate Ti (which had bonds to 4 Br)": [1.87, 1.64], "surface Cu": [-0.03, -0.36]}}, "dipole_of_the_free_adsorbate_debye": 0.0, "work_function_clean_and_covered_eV": [4.93, 4.79], "d_band_centre_of_the_clean_site_from_the_fermi_level_eV": {"Cu": -2.6}, "vibrations": {"about": "Harmonic and unscaled. The slab is fixed but for atoms bonded to the adsorbate (unless 6.5 or more times as heavy as their partner), so some modes are partly the slab's. The zero-point change is with all of it fixed. The adsorbed list has only modes with over 12% of their kinetic energy on the adsorbate, so it may lack the Br–Cu stretching against the surface, in which mostly the slab's lighter atom moves. Modes against the surface are rough, and those under 100 cm⁻¹ aren't listed.", "free_per_cm": [396, 395, 395, 232], "adsorbed_per_cm": [298, 265, 226, 198, 194, 151, 145, 139, 127, 102], "change_of_zero_point_energy_on_adsorption_eV": -0.01}, "structure": {"about": "In Å, from the slab's nearest atom, with z along the outward normal.", "cell_ang": [[10.07, 0.0, 0.0], [-5.035, 8.721, 0.0], [0.0, 0.0, 27.0]], "adsorbate": ["Ti 0.02 -0.01 2.32", "Br 2.23 -1.29 2.59", "Br -2.18 1.26 2.60", "Br -1.20 -2.13 2.88", "Br 1.25 2.10 2.88"], "nearest_atoms_of_the_slab": ["Cu 0.00 0.00 0.00", "Cu -1.25 -2.18 0.35", "Cu 1.26 2.17 0.35", "Cu -1.28 2.19 0.27", "Cu -2.53 0.01 0.27", "Cu 1.27 -2.20 0.25", "Cu 2.54 0.00 0.25", "Cu 3.81 -2.20 0.21", "Cu -3.81 2.20 0.21", "Cu 3.78 2.19 0.21", "Cu 0.00 -4.37 0.21", "Cu 0.00 4.37 0.21", "Cu -3.78 -2.19 0.21", "Cu 2.51 4.37 0.20"]}}, "as_the_other_functionals_relaxed_it": {"rev-vdW-DF2": {"lattice_longer_by_percent": 1.3, "bond_from_its_Ti_to_Cu_ang": 2.35}, "vdW-DF2": {"lattice_longer_by_percent": 5.4, "binding": "Its Ti is bonded to 1 Cu of the surface; 4 of its Br are each bonded to 1 Cu of the surface.", "bond_from_its_Ti_to_Cu_ang": 2.5}}, "orbital_levels_from_the_vacuum_eV": {"about": "An empty level within 1.2 eV of the vacuum is left out.", "r²SCAN+rVV10": {"free_adsorbate": {"highest_filled": -7.85, "lowest_empty": -4.44}}}, "runs_below": "They are those on the slab with its adsorbate, and any that ran out of memory. The references' had like inputs, and are left out with their warnings. The first steps were stopped after six on purpose, which the DFT code can call a failure.", "run_times": ["relaxations with a learned potential, and not DFT (69 atoms): 23 s on one shared H100.", "search for poses with the learned potential PET-MAD-S 1.6.0 and D3 (69 atoms): 1,094 s on 16 vCPUs (AMD EPYC).", "r²SCAN+rVV10 first steps from several poses in the DFT code, 3 runs (69 atoms): 328 to 647 s each on 8 vCPUs (AMD EPYC).", "r²SCAN+rVV10 forces at displaced structures, for vibrations, in the DFT code (69 atoms): 4,340 s on 8 vCPUs (AMD EPYC).", "r²SCAN+rVV10 single point (69 atoms): 1,140 s on 32 vCPUs (AMD EPYC).", "rev-vdW-DF2 relaxation (69 atoms): 128 s on 8 vCPUs (AMD EPYC).", "rev-vdW-DF2 single point (69 atoms): 83 s on 16 vCPUs (AMD EPYC).", "vdW-DF2 relaxation (69 atoms): 404 s on 8 vCPUs (AMD EPYC).", "vdW-DF2 single point (69 atoms): 138 s on 16 vCPUs (AMD EPYC)."]}